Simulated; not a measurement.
{"formula": "Eu2(SO4)3", "space_group": "R-3c", "property": "relaxed structure and formation energy", "method": {"name": "r²SCAN", "program": "dft", "known_error": "On oxides and halides in our tests, it missed measured formation enthalpies by 0.07 eV per atom and volumes by 1% on average. Its competing phases and elements may have used any of our builds. Put on one zero, their energies agreed within 0.13 meV per atom in nine of ten, but about one magnetic run in fifty ended in another state."}, "notes": ["A learned potential took the relaxation's first steps, and DFT finished it. No distortion of lower symmetry was looked for, except any that an order of spins or orbitals brings, so the crystal may be unstable against one.", "The hull is built from a list of measured and predicted phases of these elements, in the same method. Most of those were relaxed by a learned potential and then loosely by DFT, which in a few left the potential's cell as it was.", "A label such as O1 counts that element's sites, in the structure's order.", "r²SCAN puts Eu's filled 4f levels too high, which narrows the gap of a compound of divalent Eu or closes it, and its volume can be 5% too small. It also binds trivalent Eu too weakly, by about 0.6 eV for each Eu atom beyond its usual error, in our test against measurement.", "Beside the open 4f shell of trivalent Ce, Eu or Yb, the gap in r²SCAN usually opens at the 4f levels, and was 4 to 8 times too narrow in our tests on five oxides.", "r²SCAN can choose the wrong magnetic order, or give one to a crystal that really has none."], "caution": "Some of these results are doubtful; see the notes after them.", "values": {"formation_energy_eV_per_atom": -2.088, "energy_above_hull_meV_per_atom": 24, "cohesive_energy_eV_per_atom": 4.87, "band_gap_eV": 0.43, "gap_is_direct": true, "least_direct_gap_eV": 0.43, "density_g_per_cm3": 3.2, "volume_Å3_per_atom": 18.09, "magnetic_order": "ferromagnetic", "kind_of_order_is_decided_in_this_method": true, "net_moment_μB_per_formula_unit": 12.0, "dimensions_of_bonding": 3, "is_polar": false, "nearest_neighbours_Å": {"S–O": 1.47, "Eu–O": 2.29}, "neighbours": {"Eu": "6 O (3 at 2.29 and 3 at 2.31 Å) [EuO₆ octahedron, angles 87 to 94°]", "S": "4 O at 1.47 Å", "O1": "1 S at 1.47 Å and 1 Eu at 2.31 Å", "O2": "1 S at 1.47 Å and 1 Eu at 2.29 Å"}, "lowest_mixture_of_other_formulas": [{"formula": "EuSO4", "space_group": "Pnma", "share_of_atoms": 0.588, "formation_energy_eV_per_atom": -2.354, "structure_is_from": "the Materials Project"}, {"formula": "EuS4O13", "space_group": "C2/c", "share_of_atoms": 0.353, "formation_energy_eV_per_atom": -1.573, "structure_is_by_analogy": true}, {"formula": "O2", "space_group": "C2/m", "share_of_atoms": 0.059, "formation_energy_eV_per_atom": -0.028, "structure_is_from": "the Materials Project"}], "energy_above_that_mixture_meV_per_atom": -146}, "measured": ["Measured on Eu2(SO4)3 (phase not stated): density 3.997 g/cm³ (296 K, sample not very pure, pycnometry)."], "structure": {"cell": {"a": 9.397, "c": 24.128}, "sites": [["Eu", "12c", 0, 0, 0.1431], ["S", "18e", 0.2838, 0, 0.25], ["O", "36f", 0.0293, 0.2087, 0.201], ["O", "36f", 0.0318, 0.2196, 0.9077]], "relaxed_in": "r²SCAN", "before_relaxation": {"source": "a guess, made by putting other elements into another crystal's structure, and relaxing or resizing it with learned potentials", "space_group": "R-3c", "cell": {"a": 9.458, "c": 24.129}, "sites": [["Eu", "12c", 0, 0, 0.1414], ["S", "18e", 0.2768, 0, 0.25], ["O", "36f", 0.035, 0.2057, 0.2015], ["O", "36f", 0.0383, 0.2285, 0.9057]]}}, "notes_on_the_results": {"notes": ["Through its 6 O, Eu shares corners with 6 S. Through its 4 O, S shares corners with 4 Eu.", "The formation energy is relative to distorted bcc Eu (antiferromagnetic in r²SCAN), orthorhombic S₈ and O₂ molecules.", "The crystal lies 24 meV per atom above another structure of this formula, one built by analogy with a form of Sm₂S₃O₁₂, in space group C2/c. That structure has a formation energy of −2.111 eV per atom and 13.6 Å³ per atom, and is listed with 34 atoms in its primitive cell. On its own mesh of k-points, that structure's gap is 0.4 eV in r²SCAN (a full calculation may find another magnetic order, and a gap that differs by about 1 eV).", "The relaxed crystal is itself among the listed phases, one built by analogy with a form of La₂S₃O₁₂.", "Its Eu has a moment of about 6 μB, which marks it as trivalent, or nearly so. The real trivalent ion has no moment in its ground state, since its orbital moment, which is left out here, cancels its spin. r²SCAN also puts its one empty majority-spin 4f level at or just above the Fermi level, which closes any real gap or makes it far too narrow.", "The band gap is direct, at Γ. Both edges of the gap belong to the majority spin."]}, "run_times": {"relaxation_and_ground_state": ["The learned potential PET-OMat, first guess at the structure, which DFT may not use (34 atoms): 17 s on 4 vCPUs (AMD EPYC).", "r²SCAN single point (34 atoms, 16 k-points, spin-polarised): 47 s on 4 vCPUs (Intel Xeon).", "r²SCAN single point, 17 runs (spin-polarised): from 10 s (34 atoms, 3×3×3 k-mesh, light settings) to 72 s (68 atoms, 32 k-points, light settings) on 16 vCPUs, summing to 9.8 min.", "r²SCAN relaxation (34 atoms, 3×3×3 k-mesh, spin-polarised, 6 steps): 37 s on 16 vCPUs (Intel Xeon).", "r²SCAN single point (68 atoms, 25 k-points, spin-polarised, light settings): 49 s on 16 vCPUs (Intel Xeon).", "r²SCAN single point with band energies, 2 runs (34 atoms, 4×4×4 k-mesh, spin-polarised): 36 s (bands at 3 k-points) and 43 s (bands at 32 k-points) on 16 vCPUs (Intel Xeon).", "Together these used 3.4 vCPU-hours."]}}